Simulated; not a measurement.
{"material": "amorphous Al₅₆Ta₂₅Sr₁₉ oxide", "family": "amorphous high-κ oxides", "design": {"base": "Al", "second": "Ta", "second_percent": 25, "third": "Sr", "third_percent": 19, "fourth": null, "fourth_percent": 0, "nitrogen": 0}, "nominal_atomic_percent": {"Al": 21.09, "O": 62.34, "Sr": 7.16, "Ta": 9.42}, "method": "One cell of this glass, which learned potentials quenched from the melt and DFT then relaxed. One cell's values scatter about the glass's. Springs kept the hot anions from pairing. So fast a quench leaves more disorder than a real glass has, and the composition may really crystallise or unmix. VASP then calculated the cells in r²SCAN+rVV10 at one k-point, without spin. A cell counts as relaxed if no force is over 0.15 eV/Å. A learned potential proposes how the ions follow a strain or a field, and directions in which it slides are pinned. That can leave one cell's modulus a fifth too high. The moduli are Voigt's averages, an upper bound. Neighbours are counted within 1.32 times the cation's usual distance to its three nearest anions, and their means are over the cations. The mean bond length averages each kind of bond's median. The formation energy is from the elements' crystals and molecules, whose runs had their own cutoff and k-meshes, with no correction. The electrons' responses are plain r²SCAN's. The spectrum is of independent electrons on a finer mesh, with the empty bands raised by HSE06's shift. Tauc's line is fitted where α is 30,000 to 200,000 per cm, and no gap is given where it ends well below the cells' lowest transitions. The index is at 633 nm, from ε∞ in a finite field, with that spectrum's dispersion.", "check_against_measurements": {"summary": "Against measurements on dense films and bulk glasses of oxides and oxynitrides, this method's mean error, and its root-mean-square error in a change, were: density 1% low and 5% (45 cases); Young's modulus 18% low and 21% (29 cases); index 1% high and 3% (34 cases); dielectric constant κ 3% low and 37% (76 cases); Tauc gap 13% low and 23% (31 cases, and 1 with no value). Over amorphous materials of all sorts, they were 1% high and 2% for 50 bond lengths, and 1% high and 13% for 53 coordination numbers. No formation energy or thermal conductivity was compared.", "properties": {"density": {"bar": "met", "least_change_taken_as_resolved": "12%"}, "Young's modulus": {"bar": "missed, with an error in a change of 21% (23% among films), against a bar of 11% and 64% for predicting no change", "least_change_taken_as_resolved": "26%"}, "refractive index": {"bar": "missed, with an error in a change of 4.1% among films, against a bar of 3.5% and 19% for predicting no change", "least_change_taken_as_resolved": "7%"}, "dielectric constant κ": {"bar": "missed, with an error in a change of 37% (45% among films), against a bar of 15% and 90% for predicting no change", "least_change_taken_as_resolved": "57%"}, "Tauc gap": {"bar": "missed, with an error in a change of 23%, against a bar of 9% and 39% for predicting no change", "least_change_taken_as_resolved": "26%"}, "mean bond length": {"bar": "missed, with an error in a change of 2.7% among films, against a bar of 2% and 22% for predicting no change", "least_change_taken_as_resolved": "4%"}, "mean coordination number": {"bar": "missed, with an error in a change of 13% (15% among films), against a bar of 10% and 69% for predicting no change", "least_change_taken_as_resolved": "17%"}}}, "atoms_in_the_cell": {"Al": 21, "O": 61, "Sr": 7, "Ta": 9}, "density_g_per_cm3": 4.97, "youngs_modulus_gpa": 106.441, "mean_coordination": 5.324, "mean_bond_length_angstrom": 2.045, "formation_energy_ev_per_atom": -3.212, "static_dielectric_constant": 11.435, "refractive_index": 1.802, "tauc_gap_ev": 5.243, "bulk_modulus_gpa": 82.611, "shear_modulus_gpa": 41.409, "electronic_dielectric_constant": 3.167, "hse06_gap_between_levels_at_gamma_ev": 4.973, "failures": [], "structure_from_the_learned_potential": {"cubic_cell_side_angstrom": 10.854, "positions_angstrom": {"Al": [[1.834, 10.539, 0.471], [4.305, 4.043, 8.21], [9.771, 10.215, 10.595], [2.161, 5.015, 6.796], [8.059, 5.261, 9.599], [10.569, 8.754, 2.039], [9.413, 1.78, 7.276], [9.157, 7.427, 10.73], [5.23, 3.715, 0.173], [1.1, 5.862, 1.809], [5.316, 6.371, 9.472], [2.149, 8.712, 2.966], [3.757, 4.897, 2.937], [7.718, 9.457, 1.63], [7.373, 3.442, 7.177], [2.044, 4.372, 10.088], [1.9, 8.323, 6.131], [6.667, 0.324, 3.563], [7.004, 8.892, 9.29], [0.984, 3.719, 4.095], [7.725, 1.542, 0.71]], "O": [[7.739, 4.993, 7.827], [6.284, 2.338, 0.097], [3.801, 1.194, 5.594], [9.081, 3.809, 9.876], [5.562, 3.021, 7.492], [10.196, 9.091, 3.9], [9.308, 6.229, 4.214], [7.64, 4.205, 2.889], [7.431, 9.485, 3.645], [6.756, 3.798, 5.496], [5.809, 1.857, 4.095], [3.525, 0.165, 0.769], [10.632, 8.304, 0.272], [8.135, 8.919, 10.659], [4.081, 3.939, 4.394], [1.242, 9.964, 2.083], [10.278, 5.301, 1.812], [2.491, 9.167, 10.423], [4.369, 3.893, 1.668], [9.979, 0.296, 6.459], [0.944, 4.269, 5.761], [4.44, 6.465, 3.214], [3.763, 3.67, 9.845], [5.616, 10.546, 6.81], [7.01, 0.329, 1.794], [9.095, 3.213, 6.174], [0.988, 3.161, 10.777], [3.701, 8.613, 2.181], [10.37, 9.668, 8.956], [1.598, 4.978, 8.483], [8.873, 7.794, 2.133], [8.549, 8.05, 6.162], [1.581, 2.083, 3.98], [2.921, 9.552, 6.987], [9.404, 6.562, 9.231], [10.089, 3.38, 3.779], [8.096, 6.073, 0.502], [2.395, 9.085, 4.617], [8.652, 0.768, 10.21], [5.036, 10.281, 3.797], [4.554, 5.731, 8.027], [0.371, 0.513, 10.84], [7.886, 9.716, 8.042], [1.864, 5.767, 0.266], [9.254, 2.288, 1.232], [6.059, 8.682, 1.566], [3.279, 3.589, 6.849], [0.996, 7.46, 2.533], [5.588, 9.727, 9.938], [9.419, 10.129, 1.56], [5.061, 8.267, 5.27], [4.335, 7.336, 10.518], [2.297, 6.675, 6.392], [7.8, 1.877, 7.782], [10.676, 2.06, 8.419], [6.618, 7.301, 8.813], [8.232, 1.283, 4.072], [1.937, 4.81, 2.988], [6.975, 6.977, 3.659], [0.238, 8.323, 6.789], [6.158, 4.948, 10.128]], "Sr": [[1.593, 1.699, 6.491], [6.288, 6.561, 6.456], [1.292, 7.466, 9.304], [9.985, 5.708, 6.884], [10.5, 0.925, 2.944], [6.03, 0.95, 8.875], [3.685, 1.568, 2.697]], "Ta": [[9.608, 9.491, 7.297], [8.69, 8.088, 4.284], [5.375, 8.092, 3.341], [8.605, 5.758, 2.36], [8.342, 3.104, 4.33], [4.3, 10.042, 5.74], [4.278, 9.095, 0.33], [10.202, 2.394, 10.336], [4.923, 2.776, 5.51]]}}, "structure_relaxed_by_dft": {"cubic_cell_side_angstrom": 10.813, "positions_angstrom": {"Al": [[1.832, 10.511, 0.453], [4.283, 4.013, 8.209], [9.732, 10.172, 10.544], [2.167, 4.977, 6.751], [8.006, 5.254, 9.57], [10.539, 8.741, 2.038], [9.373, 1.754, 7.24], [9.124, 7.394, 10.754], [5.191, 3.722, 0.201], [1.062, 5.855, 1.808], [5.277, 6.364, 9.407], [2.159, 8.701, 2.968], [3.718, 4.899, 2.97], [7.7, 9.419, 1.611], [7.351, 3.423, 7.157], [2.017, 4.378, 10.053], [1.948, 8.247, 6.098], [6.647, 0.315, 3.561], [7.011, 8.853, 9.21], [0.943, 3.714, 4.073], [7.696, 1.547, 0.735]], "O": [[7.708, 4.977, 7.802], [6.259, 2.357, 0.144], [3.754, 1.169, 5.541], [9.002, 3.796, 9.864], [5.545, 3.007, 7.487], [10.161, 9.062, 3.892], [9.252, 6.176, 4.192], [7.56, 4.133, 2.853], [7.369, 9.409, 3.619], [6.715, 3.804, 5.49], [5.82, 1.86, 4.099], [3.534, 0.179, 0.735], [10.602, 8.314, 0.269], [8.118, 8.898, 10.602], [4.053, 3.932, 4.414], [1.258, 9.948, 2.077], [10.196, 5.324, 1.796], [2.485, 9.147, 10.366], [4.345, 3.905, 1.7], [9.981, 0.302, 6.4], [0.931, 4.212, 5.751], [4.407, 6.462, 3.254], [3.725, 3.656, 9.839], [5.631, 10.62, 6.777], [6.975, 0.32, 1.792], [9.042, 3.189, 6.15], [0.983, 3.163, 10.755], [3.705, 8.599, 2.172], [10.345, 9.647, 8.906], [1.595, 4.983, 8.436], [8.86, 7.774, 2.09], [8.544, 7.996, 6.138], [1.572, 2.091, 3.944], [3.015, 9.396, 7.006], [9.367, 6.537, 9.244], [10.015, 3.36, 3.764], [7.984, 6.068, 0.504], [2.42, 9.092, 4.616], [8.601, 0.774, 10.18], [5.012, 10.246, 3.771], [4.51, 5.7, 7.976], [0.37, 0.517, 10.778], [7.889, 9.694, 7.975], [1.839, 5.767, 0.273], [9.228, 2.271, 1.261], [6.048, 8.642, 1.525], [3.263, 3.533, 6.848], [1.005, 7.456, 2.536], [5.594, 9.678, 9.863], [9.386, 10.112, 1.556], [5.146, 8.261, 5.255], [4.301, 7.31, 10.464], [2.355, 6.59, 6.215], [7.766, 1.85, 7.751], [10.623, 2.067, 8.389], [6.582, 7.274, 8.733], [8.216, 1.216, 4.086], [1.9, 4.811, 2.995], [6.977, 6.917, 3.555], [0.298, 8.251, 6.783], [6.101, 4.931, 10.066]], "Sr": [[1.555, 1.706, 6.445], [6.234, 6.447, 6.384], [1.267, 7.457, 9.277], [9.955, 5.651, 6.881], [10.465, 0.909, 2.986], [6.019, 0.971, 8.897], [3.663, 1.564, 2.695]], "Ta": [[9.613, 9.446, 7.237], [8.663, 8.032, 4.261], [5.364, 8.09, 3.308], [8.485, 5.72, 2.348], [8.259, 3.058, 4.31], [4.322, 10.003, 5.738], [4.283, 9.079, 0.308], [10.151, 2.392, 10.31], [4.887, 2.751, 5.524]]}}, "run_times": ["melt and quench on the learned potential PET-MAD-S 1.6 (with VASP's single points, to correct its pressure), 6 runs (98 to 99 atoms): 6,268 to 6,761 s each on 4 vCPUs (AMD EPYC).", "r²SCAN+rVV10 relaxation in VASP, 6 runs (98 to 99 atoms): 296 to 412 s each on 16 vCPUs (AMD EPYC, Intel Xeon).", "r²SCAN response to a field in VASP, 4 runs (98 to 99 atoms): 676 to 2,237 s each on 16 vCPUs (AMD EPYC, Intel Xeon).", "r²SCAN+rVV10 force constants in VASP, 4 runs (98 to 99 atoms): 638 to 703 s each on 16 vCPUs (AMD EPYC, Intel Xeon).", "r²SCAN+rVV10 elastic constants in VASP, 5 runs (98 to 99 atoms): 806 to 1,832 s each on 16 vCPUs (AMD EPYC, Intel Xeon).", "HSE06 levels in VASP, 4 runs (98 to 99 atoms): 143 to 270 s each on 16 vCPUs (AMD EPYC, Intel Xeon).", "r²SCAN optical spectrum in VASP, 4 runs (98 to 99 atoms): 447 to 974 s each on 16 vCPUs (AMD EPYC, Intel Xeon).", "r²SCAN+rVV10 elastic constants in VASP, with no result: 1,029 s on 16 vCPUs (Intel Xeon)."]}